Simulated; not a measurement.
{"formula": "Pd8InSi2", "space_group": "C2/m", "property": "plasma frequency and Fermi velocity", "method": {"name": "r²SCAN", "program": "The DFT code and BoltzTraP2 26.3.1", "known_error": "In our tests on 28 metals, its plasma frequencies missed the measured ones by 13% in the median and were mostly too high, most of all in the magnets Fe and FeSn, at 1.7 and 2.6 times the measured."}, "notes": ["BoltzTraP2 interpolated the bands from 2575 irreducible k-points. The sums over the Fermi surface are at 300 K, without spin–orbit coupling. The plasma frequency is Drude's, unscreened. All electrons are taken to have one mean free path λ, which isn't calculated. Correlations that make electrons heavier are left out."], "values": {"plasma_frequency_eV": 4.6, "rms_fermi_velocity_1e5_m_per_s": 5.89, "resistivity_times_mean_free_path_1e-16_ohm_m2": 14.6, "lowest_plasma_frequency_eV": 4.35, "highest_plasma_frequency_eV": 4.9, "resistivity_times_mean_free_path_along_best_axis_1e-16_ohm_m2": 12.9, "resistivity_times_mean_free_path_along_worst_axis_1e-16_ohm_m2": 15.7}, "structure": {"cell": {"a": 7.326, "b": 10.812, "c": 4.451, "beta": 105.73}, "sites": [["Pd", "4g", 0, 0.2456, 0], ["Pd", "4i", 0.3861, 0, 0.1892], ["Pd", "8j", 0.1975, 0.1292, 0.5889], ["In", "2a", 0, 0, 0], ["Si", "4h", 0, 0.3203, 0.5]], "relaxed_in": "r²SCAN", "starting_structure": "a calculated one from the Alexandria database"}, "ground_state": {"method": "r²SCAN", "program": "dft", "energy_above_hull_meV_per_atom": 53, "magnetic_order": "none"}, "notes_on_the_results": {"notes": ["The plasma frequency is 4.90 eV at 9° from c, 4.53 at 9° from the normal to the bc plane and 4.35 along b, with a root mean square of 4.60. On their own k-mesh, these sums have 0.36 states per eV and atom at the Fermi level.", "The resistivity times λ is 12.9 × 10⁻¹⁶ Ω m² at 4° from c, 15.6 along b and 15.7 at 4° from the normal to the bc plane, with a harmonic mean of 14.6."]}, "run_times": {"this_property": ["r²SCAN single point with band energies, 9 runs (11 atoms, 288 k-points): from 17 s (bands at 128 k-points) to 44 s (bands at 858 k-points) on 16 vCPUs (Intel Xeon), summing to 4.9 min.", "BoltzTraP2, band interpolation and Boltzmann transport, 4 runs (11 atoms, 6 bands): from 5 s (128 irreducible k-points) to 33 s (2,575 irreducible k-points) on 4 vCPUs (AMD EPYC), summing to 53 s.", "Together these used 82 vCPU-minutes."]}}